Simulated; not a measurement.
{"formula": "La2Y2Ag", "space_group": "I4/mmm", "property": "magnetic moments under pressure", "method": {"name": "r²SCAN, from cells of slightly less and more volume with the shape and atoms relaxed, at 0 K", "program": "dft", "known_error": "In our tests of r²SCAN on three strongly magnetic metals, the net moment's fall with pressure was within 12% of the measured one in two of them, but three times too small in YFe₂, and in 29 crystals whose d ln m/d ln V was 1 or more, another meta-GGA found no magnetic order in half, and typically differed by a factor of two in the rest."}, "notes": ["The remaining notes are on the crystal's structure and ground state.", "r²SCAN can give a metal moments that are too large, or that the real one lacks, and can choose the wrong order."], "structure": {"cell": {"a": 3.692, "c": 22.902}, "sites": [["La", "4e", 0, 0, 0.1918], ["Y", "4e", 0, 0, 0.4227], ["Ag", "2a", 0, 0, 0]], "relaxed_in": "r²SCAN", "starting_structure": "a calculated one from the Alexandria database"}, "values": {"log_moment_slope_with_log_volume": 0.53, "hydrostatic_bulk_modulus_GPa": 39.6}, "ground_state": {"method": "r²SCAN", "program": "dft", "energy_above_hull_meV_per_atom": 11, "magnetic_order": "ferromagnetic"}, "notes_on_the_results": {"notes": ["With 2% less and more volume (steps of 0.02 in ln V), and the shape and atoms relaxed, in the same magnetic order, the pressure changes by +0.82 and −0.77 GPa, which is a bulk modulus of 39.6 GPa. Each 1% of volume changes a by 0.35% and c by 0.31%.", "The integral of the spin density's size, which is 0.60 μB per atom, changes by −1.10% when squeezed and by +1.03% when stretched, so d ln m/d ln V is 0.53. The net moment changes by +0.038 and −0.035 μB per formula unit."]}, "run_times": {"this_property": ["r²SCAN relaxation in a fixed cell, 5 runs (5 atoms, 675 k-points, spin-polarised): from 9 s (1 step) to 25 s (3 steps) on 16 vCPUs (AMD EPYC), summing to 78 s."]}}